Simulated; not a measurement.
{"formula": "SnSe2", "space_group": "I-42d", "property": "Bader charges", "method": {"name": "r²SCAN+rVV10, with Bader's analysis of the density", "program": "our DFT code", "known_error": "In our tests on over 100 crystals, our DFT code's and VASP's mean charges of an element differed by 0.01 e in the median, and by about 0.3 e at most, in perchlorates, where our DFT code's match a calculation with all the electrons."}, "notes": ["A Bader charge is not an oxidation state: in a salt it's usually smaller, and in an alloy it also counts how the atoms share the space.", "Our own script averages the atoms' charges, and gives any maximum of the density on a bond between two like atoms of a non-metal or metalloid to those atoms.", "The values leave out spin–orbit coupling.", "The remaining notes are on the crystal's structure and ground state.", "The gap in r²SCAN+rVV10 is typically 20 to 30% too narrow, by our tests."], "values": {"mean_charges_e": {"Sn": 1.26, "Se": -0.63}, "mean_basin_volumes_Å3": {"Sn": 21.1, "Se": 35.1}}, "structure": {"cell": {"a": 5.818, "c": 10.801}, "sites": [["Sn", "4a", 0, 0, 0], ["Se", "8d", 0.2739, 0.25, 0.125]], "relaxed_in": "r²SCAN+rVV10", "starting_structure": "a calculated one from the Alexandria database"}, "ground_state": {"method": "r²SCAN+rVV10", "program": "our DFT code", "energy_above_hull_meV_per_atom": 67, "magnetic_order": "none"}, "notes_on_the_results": {"notes": ["The remaining notes are on the crystal's structure and ground state.", "The crystal lies 67 meV per atom above another structure of this formula, a measured one (COD 1548807) in space group P-3m1."]}, "run_times": {"this_property": ["Our DFT code, r²SCAN+rVV10 single point with Bader charges (6 atoms, 200 k-points): 21 s on 4 vCPUs (AMD EPYC)."]}}